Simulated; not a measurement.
{"fragment": "Al(CH3)2Cl2", "formula": "AlC2H6Cl2", "face": "θ-CuAl₂(101)", "about": "Part of a network of reactions for the thermal atomic layer deposition of CuAl2 on itself. The slab was cut from the crystal at rev-vdW-DF2's lattice (a = 6.044, c = 4.870 Å), and is 6.3 Å thick, with its lowest 42% of atoms held and Al and Cu outermost. In rev-vdW-DF2 its surface energy is 20% above that of the lowest face that was tried, (001), at chemical potentials midway between those of the film's equilibria with its two neighbouring solids. In rev-vdW-DF2's tests of this slab with Cl, CO and an adatom, a finer k-mesh than the energies' moved an energy of adsorption by up to 0.03 eV (2.5%), a wider cell (where the site was the same) by 0.01 eV (1.1%), and more held layers by 0.11 eV (10.4%), where the percentages are of those energies' mean size. By rev-vdW-DF2's static energies this ending would take up more Al even at the film's Al-poor limit, so a lone fragment here binds to a face that would probably be partly covered. The film is taken to be this form of the crystal, though it may grow in another, or be amorphous.", "method": "Plane-wave PAW DFT. rev-vdW-DF2 made the structures and vibrations, from starts that learned potentials proposed, and r²SCAN+rVV10, optB88-vdW and RPBE are single points on those structures. optB88-vdW is close kin to rev-vdW-DF2, so their agreement shows little, and RPBE has no dispersion, so it binds large fragments too weakly. A star marks what is adsorbed. Each fragment is alone in its cell on a clean face, where a film that grows is crowded and rough. Energies are electronic, with no zero-point energy unless they say so. The slab is Al48Cu24, with its lowest 30 atoms held, in a cell of 1.41 nm² by 25 Å, with a dipole correction. Its k-mesh is 2×2 shifted for structures and 3×3 shifted for energies, which are extrapolated from a Gaussian smearing of 0.2 eV. Each energy had a search for lower electronic states. rev-vdW-DF2's also tested for a magnet, and the other methods have spin only where it found one. Free molecules and solids were relaxed in rev-vdW-DF2 too, in cells and meshes of their own, and each method has one cutoff for them and the slab. Atoms count as bonded within 1.22 times the sum of their covalent radii plus 0.1 Å, and hollows of different stacking aren't told apart. Wavenumbers are with the slab held still, so by the reduced mass the stretch of a bond to one of its atoms is too low, by up to about half where that atom is much the lighter.", "search": "The learned potential PET-MAD relaxed 112 starts, which were made by docking it at random sites. It then tried 96 changes to the lowest. Another learned potential relaxed 144 more starts. DFT relaxed 5 of the proposed structures.", "known_errors": ["Against 9 binding energies of H, O and small molecules on Ru, Rh and Ir, derived from measurements, the mean absolute error was 0.33 eV (29% of the mean size) in rev-vdW-DF2, 0.49 (43%) in r²SCAN+rVV10, 0.33 (29%) in optB88-vdW and 0.29 (25%) in RPBE. In rev-vdW-DF2, all of them were too strong. RPBE's error is mostly that of NH₃ and two alkanes, which it binds too weakly or not at all. In rev-vdW-DF2, 7 differences between them of over 0.2 eV (0.61 on average) were 25% off, and 100% had the right sign. So rev-vdW-DF2 missed our pass mark (0.2 eV and 25%, with differences under 50% off and 85% right in sign). Trends between faces are barely tested. No measured case had a halogen, a precursor or a large ligand, or was on Mo or a compound.", "In all 26 whole reactions that were checked against tabulated enthalpies (of metal halides, carbonyls and RuO₄), all four methods put the way from the gaseous precursor to the film too far uphill, by a mean 1.6 to 1.9 eV a molecule (47% to 57% of the mean size). Their spread doesn't show this error, and how it's shared among the steps is unknown.", "A random 75 early fragments were searched again, about three times as hard and from another seed. In rev-vdW-DF2 that found a state over 0.1 eV lower (3% of a mean formation energy) in 6 of them, by at most 0.8 eV. The larger ones among them had had about 50 to 65 starts on PET-MAD, where later ones have 112."], "first_starts_that_became_something_else_on_PET-MAD": {"Al(CH3)2Cl* + Cl*": 40, "Al(CH3)Cl2* + CH3*": 7, "Al(CH3)2* + 2 Cl*": 3, "Al(CH3)Cl* + CH3* + Cl*": 3, "others": 1}, "formation_energy_eV": {"reaction": "Al(solid) + 2 CH4(g) + 2 HCl(g) → Al(CH3)2Cl2* + 2 H2(g)", "rev-vdW-DF2": -2.29, "r²SCAN+rVV10": -2.45, "optB88-vdW": -2.67, "RPBE": -1.17, "range": "1.50 eV, 70% of their mean size (0.38 eV without RPBE)", "signs": "agree"}, "in_rev-vdW-DF2": {"bonded": "Cl to 1 Al (×2)", "bonds_to_the_slab_Å": {"Cl10–Al(s)": [2.43], "Cl11–Al(s)": [2.37]}, "own_bonds_Å": {"Al1–C2": 1.96, "Al1–C6": 1.95, "Al1–Cl10": 2.32, "Al1–Cl11": 2.36}, "bader_charge_e": -0.92, "bader_charges_e": {"Al1": 2.28, "C2": -0.74, "C6": -0.71, "Cl10": -0.88, "Cl11": -0.86}, "work_function_eV": {"clean": 4.6, "with_it": 4.5}, "largest_move_of_a_slab_atom_Å": 0.28, "poses_and_their_eV_above_it_on_the_structures_mesh": [["Cl to 1 Al (×2)", 0.0], ["Cl to 1 Al; Cl to 1 Al and 1 Cu", 0.03], ["Cl to 1 Al (×2)", 0.09], ["Cl to 1 Al; Cl to 1 Cu", 0.12]], "structure_Å": "Al1 0.00 0.00 3.32; C2 -1.53 1.20 3.08; H3 -2.47 0.64 2.99; H4 -1.44 1.86 2.20; H5 -1.61 1.85 3.97; C6 0.79 -0.58 5.00; H7 1.14 0.29 5.60; H8 0.05 -1.12 5.62; H9 1.65 -1.24 4.85; Cl10 -0.31 -1.98 2.15; Cl11 1.86 0.88 2.16; Al(s) -1.43 -2.12 0.00; Al(s) 1.37 1.58 -0.05"}, "run_times": ["a search for a fragment's poses with the learned potential PET-MAD (83 atoms): 858 s on 16 vCPUs (Intel Xeon).", "relaxations with a learned potential, and not DFT (83 atoms): 23 s on one shared H100.", "rev-vdW-DF2 relaxation of a slab, 6 runs (72 to 83 atoms): 53 to 401 s each on 16 vCPUs (AMD EPYC, Intel Xeon).", "rev-vdW-DF2 single point on a slab, with a search for lower electronic states, 4 runs (72 to 83 atoms): 18 to 620 s each on 16 vCPUs (AMD EPYC, Intel Xeon).", "r²SCAN+rVV10 single point on a slab, with a search for lower electronic states, 2 runs (72 to 83 atoms): 292 to 322 s each on 16 vCPUs (Intel Xeon).", "optB88-vdW single point on a slab, with a search for lower electronic states, 2 runs (72 to 83 atoms): 32 to 37 s each on 16 vCPUs (AMD EPYC, Intel Xeon).", "RPBE single point on a slab, with a search for lower electronic states, 2 runs (72 to 83 atoms): 27 to 32 s each on 16 vCPUs (AMD EPYC).", "rev-vdW-DF2 force constants of an adsorbate by finite differences in the DFT code, 2 runs (83 atoms): 393 to 495 s each on 16 vCPUs (AMD EPYC)."]}